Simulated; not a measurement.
{"formula": "Ba2AgMoO6", "space_group": "C2/m", "property": "surface energy and work function", "of": {"face": "(1 1 0)", "terminations": ["Ag, with BaO2 at 1.22 Å beneath it as cut", "BaO2, with O at 0.20 Å beneath it as cut"]}, "method": {"name": "r²SCAN on a slab", "program": "dft", "known_error": "In our r²SCAN tests on four faces of Fe and Ni, work functions were 0.25 to 1.0 eV too low, and Fe's mean surface energy matched measurement; other magnets' are untested."}, "notes": ["The slab was started in the crystal's magnetic order, and no other was tried at the face.", "The surface stress is rough: in our test on one face of a metal, it went from 0.8 to 1.9 N/m with the mesh and the thickness.", "The moments are sizes, for each element's outermost atoms, however deep those lie. Each is within a sphere whose radius is about 0.4 of its atom's shortest bond, so a change in that bond at the face changes the value by that alone.", "The cut breaks 19.9 Ba–O (2.80 to 3.04 Å) and 9.9 Ag–O (2.11 to 2.35 Å) bonds per nm², for the two new faces together.", "The slab's two sides differ, so its energy and stress are their means, and any pair of numbers is in the order of the terminations.", "The slab is bare and stoichiometric. A learned potential (PET-OMat) chose its cut and starting positions, from which r²SCAN relaxed it, with its middle held. A reconstruction may have been missed, and no other thickness was tried.", "The remaining notes are on the crystal's structure and ground state.", "r²SCAN can choose the wrong magnetic order, or give one to a crystal that really has none."], "caution": "Some of these results are doubtful; see the notes after them.", "structure": {"cell": {"a": 10.015, "b": 5.966, "c": 6.039, "beta": 126.84}, "sites": [["Ag", "2a", 0, 0, 0], ["Ba", "4i", 0.2503, 0, 0.7514], ["Mo", "2d", 0, 0.5, 0.5], ["O", "4i", 0.2613, 0, 0.2173], ["O", "8j", 0.0226, 0.2743, 0.3005]], "relaxed_in": "r²SCAN", "starting_structure": "a calculated one from the Alexandria database", "slab": {"atoms": 60, "thickness_A": 14.4, "surface_cell": {"a": 5.85, "b": 10.33, "gamma": 92.4}}}, "values": {"mean_surface_energy_J_per_m2": 0.6, "work_function_eV": null, "mean_tensile_surface_stress_averaged_over_directions_N_per_m": -0.2, "outer_atoms_move_out_from_slab_middle_A": [{"Ag": -0.14}, {"O": {"least": -0.28, "greatest": -0.02}, "Ba": -0.11}], "moment_within_spheres_of_topmost_atoms_μB": [{"Ag": 0.01}, {"Ag": 0.01}], "their_moment_within_spheres_in_the_crystal_μB": [{"Ag": 0.35}, {"Ag": 0.35}]}, "ground_state": {"method": "r²SCAN", "program": "dft", "energy_above_hull_meV_per_atom": 66, "magnetic_order": "antiferromagnetic"}, "notes_on_the_results": {"notes": ["The crystal has next to no gap, but the slab has one of 0.58 eV, and its Fermi level is taken at the middle of that. So its levels are unreliable, and aren't given as values.", "Relaxed in a learned potential, the crystal itself gains a little by distorting, which may have lowered this surface energy by up to 0.03 J/m².", "Another cut of this face gives 0.68 J/m².", "The remaining notes are on the crystal's structure and ground state.", "Against the structure on which the magnetic orders were first compared, the lowest one's relaxation strains the crystal by up to 1.7% and shifts atoms by up to 0.04 Å.", "Without a U, the gap in r²SCAN of a compound with moments on an open d shell can be several times too narrow."]}, "run_times": {"this_property": ["The learned potential PET-OMat, first guess at the structure, which DFT may not use (20 atoms): 8 s on 4 vCPUs (Intel Xeon).", "The learned potential PET-OMat, screening and relaxations of candidate slabs, 4 runs: from 1.8 min (at most 96 atoms, 1 face) to 8.5 min (at most 200 atoms, 2 faces) on 16 vCPUs, summing to 18 min.", "r²SCAN relaxation in a fixed cell, 6 runs (spin-polarised, cell with vacuum): from 3.1 min (60 atoms, 28 k-points, 8 steps) to 17 min (60 atoms, 28 k-points, 16 steps) on 16 vCPUs, summing to 53 min.", "r²SCAN single point, 10 runs (spin-polarised): from 43 s (20 atoms, 700 k-points) to 10 min (60 atoms, 60 k-points, cell with vacuum) on 16 vCPUs, summing to 60 min.", "r²SCAN single point with band energies, 6 runs (spin-polarised, cell with vacuum): from 3.5 min (40 atoms, 100 k-points, bands at 24 k-points) to 26 min (80 atoms, 60 k-points, bands at 22 k-points) on 16 vCPUs, summing to 70 min.", "Together these used 54 vCPU-hours.", "These runs were for 6 cuts of its faces together."]}}